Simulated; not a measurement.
{"formula": "V3Br7Cl", "space_group": "P3m1", "property": "plasma frequency and Fermi velocity", "method": {"name": "r²SCAN+U+rVV10 (U = 1 eV on V)", "program": "The DFT code and BoltzTraP2 26.3.1", "known_error": "In our tests on 28 metals, its plasma frequencies missed the measured ones by 13% in the median and were mostly too high, most of all in the magnets Fe and FeSn, at 1.7 and 2.6 times the measured."}, "notes": ["BoltzTraP2 interpolated the bands from 12775 irreducible k-points. The sums over the Fermi surface are at 300 K, without spin–orbit coupling. The plasma frequency is Drude's, unscreened. All electrons are taken to have one mean free path λ, which isn't calculated. Correlations that make electrons heavier are left out.", "These figures depend on the U, and this method can leave a real Mott insulator metallic.", "These are the figures of the magnetic order that is given, and can change much with that order.", "The remaining notes are on the crystal's structure and ground state.", "r²SCAN+U+rVV10 can choose the wrong magnetic order, or give one to a crystal that really has none."], "caution": "Some of these results are doubtful; see the notes after them.", "structure": {"cell": {"a": 7.394, "c": 6.034}, "sites": [["V", "3d", 0.1682, 0.8318, 0], ["Br", "1a", 0, 0, 0.2476], ["Br", "3d", 0.4954, 0.5046, 0.2389], ["Br", "3d", 0.8371, 0.1629, 0.7651], ["Cl", "1b", "1/3", "2/3", 0.7774]], "relaxed_in": "r²SCAN+U+rVV10 (U = 1 eV on V)", "starting_structure": "a guess, made by putting other elements into another crystal's structure, and relaxing or resizing it with learned potentials"}, "values": {"plasma_frequency_eV": 0.89, "rms_fermi_velocity_1e5_m_per_s": 1.08, "resistivity_times_mean_free_path_1e-16_ohm_m2": 75.5, "lowest_plasma_frequency_eV": 0.07, "highest_plasma_frequency_eV": 1.08, "resistivity_times_mean_free_path_along_best_axis_1e-16_ohm_m2": 50.7, "resistivity_times_mean_free_path_along_worst_axis_1e-16_ohm_m2": null, "spin_polarisation_of_current_percent": 100}, "ground_state": {"method": "r²SCAN+U+rVV10", "program": "dft", "energy_above_hull_meV_per_atom": 16, "magnetic_order": "ferromagnetic", "kind_of_order_is_decided_in_this_method": false}, "notes_on_the_results": {"notes": ["The plasma frequency is 1.08 eV in the ab plane and 0.07 along c, with a root mean square of 0.89.", "The resistivity times λ is 50.7 × 10⁻¹⁶ Ω m² in the ab plane and 3800 along c, with a harmonic mean of 75.5. A product of over 999 isn't given as a value, since it is only rough, and the k-mesh's noise can make it far too low.", "The mean plasma frequency is 0.89 eV for the majority spin and 0.00 eV for the minority spin, which add in squares. In these sums the two spins have 0.67 and 0.00 states per eV and atom. With one relaxation time, the current's spin polarisation is 100%, in favour of the majority spin.", "A plasma frequency under 0.2 eV may be mostly the k-mesh's noise.", "The remaining notes are on the crystal's structure and ground state.", "The magnetic order is undecided, since the lowest states are too close to rank with confidence.", "The ground state's Fermi level lies about 0.3 eV above a gap of about 0.6 eV, with 1 electron between them for every 11 atoms.", "The crystal comes out as a metal with its U, which suits insulators: a U favours moments, and an order of charges or orbitals that would open a gap can be missed."]}, "run_times": {"this_property": ["r²SCAN+U+rVV10 single point with band energies, 38 runs (11 atoms, 384 k-points, spin-polarised): from 47 s (bands at 51 k-points) to 3.6 min (bands at 589 k-points) on 16 vCPUs (Intel Xeon), summing to 66 min.", "BoltzTraP2, band interpolation and Boltzmann transport, 5 runs (11 atoms, 3 bands): from 3 s (51 irreducible k-points) to 20 s (1,768 irreducible k-points) on 4 vCPUs, summing to 33 s.", "BoltzTraP2, band interpolation and Boltzmann transport, 2 runs (11 atoms, 3 bands): 72 s (4,552 irreducible k-points) and 14 min (12,775 irreducible k-points) on 32 vCPUs (AMD EPYC).", "Together these used 26 vCPU-hours."]}}